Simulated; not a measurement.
{"formula": "SrMn4O8", "space_group": "C2/m", "property": "vacancy", "of": {"defect": "Mn vacancy", "site": ["Mn", "4i", 0.2589, 0, 0.5158], "charge": 0}, "method": {"name": "r²SCAN+U (U = 1.7 eV on Mn) supercell, relaxed in a fixed cell", "program": "dft", "known_error": ""}, "notes": ["It is in a ferromagnetic supercell of 78 atoms that repeats every 10.4 Å.", "With a U, the energy of elemental Mn has a shift that is fitted to measured formation enthalpies.", "In the compound the chemical potential of Mn is at most its element's, and wherever it is lower, the vacancy costs less by as much.", "Only the neutral defect was calculated, though in a crystal with a gap a charged one may cost less.", "An element's sites are numbered in the order in which the structure lists them.", "The remaining notes are on the crystal's structure and ground state.", "In our tests on oxides, the gap in r²SCAN with a U missed measured ones by 0.5 eV on average, and was about as often too wide as too narrow.", "r²SCAN+U can choose the wrong magnetic order, or give one to a crystal that really has none."], "caution": "The crystal's structure or ground state is in some doubt; see the notes after the results.", "structure": {"cell": {"a": 10.613, "b": 5.684, "c": 7.637, "beta": 128.12}, "sites": [["Sr", "2a", 0, 0, 0], ["Mn", "4h", 0, 0.2515, 0.5], ["Mn", "4i", 0.2589, 0, 0.5158], ["O", "4i", 0.0269, 0, 0.3559], ["O", "4i", 0.4806, 0, 0.6529], ["O", "8j", 0.2309, 0.2414, 0.3192]], "relaxed_in": "r²SCAN+U (U = 1.7 eV on Mn)", "starting_structure": "a calculated one from the Alexandria database"}, "values": {"formation_energy_with_its_atom_put_in_its_element_eV": 5.67, "element_as": "Mn's fitted energy", "change_of_net_moment_muB": -7.0}, "ground_state": {"method": "r²SCAN+U", "program": "dft", "energy_above_hull_meV_per_atom": 28, "magnetic_order": "ferromagnetic", "kind_of_order_is_decided_in_this_method": false}, "notes_on_the_results": {"notes": ["Of the sites that DFT relaxed, the cheapest is Mn2.", "Relaxing moves the nearest atoms: 6 O by 0.16 to 0.39 Å outwards. The distances that shorten by 0.4 Å or more, to under 3.6 Å, are 4 Mn–O from 2.28 to 1.86 Å and 6 O–O from 3.29 to 2.87 Å.", "The crystal's gap in r²SCAN+U is 1.22 eV, and the vacancy leaves 1.0 empty states in it, about 0.9 eV above the valence band. Further empty levels lie down to about 0.1 eV under the conduction band.", "If Mn's charge in the crystal is +4, as was assumed, its vacancy leaves four holes. A U can hold them on single atoms, so relaxations were started with them on chosen atoms, and with none chosen. In the lowest, they go mainly to 4 Mn at 3.0 Å from the empty site. The moment within those atoms' spheres is 2.6 to 2.7 μB, against 3.4 in the crystal. Every start ended in that state. No start put a lone hole on a single anion. Other placements may be lower.", "A learned potential (PET-OMat) gave DFT its first guesses, and found no other low minimum by pushing the atoms around this vacancy. Four further starting structures for DFT, on one of the sites, had a new bond between two of the vacancy's anions, or one anion moved into the empty site. Those gave no clearly lower form. Also relaxed: Mn1, 0.22 eV higher (its largest move is O's 0.32 Å); Mn2 from a starting structure with bonded anions, 1.85 eV higher (its largest move is O's 0.70 Å and its shortest new contact is O–O at 1.45 Å); Mn2 from a starting structure with bonded anions, 2.40 eV higher (its largest move is O's 0.73 Å and its shortest new contact is O–O at 1.47 Å); Mn2 from a starting structure with an anion in the empty site, 4.17 eV higher.", "The remaining notes are on the crystal's structure and ground state.", "The magnetic order is undecided, since the lowest states are too close to rank with confidence.", "The gap depends on the order: in r²SCAN+U and on the same k-points, another state, with opposed spins and no net moment, has a gap that is 0.09 eV wider."]}, "run_times": {"this_property": ["The learned potential PET-OMat, relaxations of a supercell with a vacancy (77 atoms, 2 defect positions): 93 s on 16 vCPUs (AMD EPYC).", "r²SCAN+U relaxation in a fixed cell, 19 runs (8 k-points, spin-polarised): from 74 s (78 atoms, 5 steps) to 9.6 min (77 atoms, 12 steps) on 16 vCPUs (Intel Xeon), summing to 86 min.", "r²SCAN+U single point, 2 runs (13 atoms, spin-polarised): 25 s (48 k-points) and 36 s (96 k-points) on 4 vCPUs (Intel Xeon).", "r²SCAN+U single point (77 atoms, 16 k-points, spin-polarised): 93 s on 16 vCPUs (Intel Xeon).", "Together these used 24 vCPU-hours.", "Its runs, timed or not, include those on the perfect crystal, but not any shared ones behind its element's energy."]}}